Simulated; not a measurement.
{"formula": "Y6Ir2Sn", "space_group": "Immm", "property": "Mössbauer parameters", "of": {"nucleus": "193Ir"}, "method": {"name": "r²SCAN", "program": "dft", "known_error": "These runs use's own PAW data, which differ from the ground state's."}, "notes": ["Spin–orbit coupling is left out, which can move the gradients at and beside Ir and Sn. In our tests it moved some heavy elements' by next to nothing, and Bi's in Bi₂Se₃ by over half."], "structure": {"cell": {"a": 9.516, "b": 9.699, "c": 10.307}, "sites": [["Y", "8l", 0, 0.2938, 0.2371], ["Y", "8m", 0.1885, 0, 0.1705], ["Y", "8n", 0.2831, 0.3184, 0], ["Ir", "4g", 0, 0.165, 0], ["Ir", "4i", 0, 0, 0.3732], ["Sn", "2b", 0, 0.5, 0.5], ["Sn", "2d", 0.5, 0, 0.5]], "relaxed_in": "r²SCAN", "starting_structure": "a calculated one from the Alexandria database"}, "values": {"sites": {"Ir1": {"isomer_shift_mm_per_s": 2.21, "quadrupole_splitting_mm_per_s": 7.43, "Vzz_1e21_V_per_m2": 46.0, "asymmetry": 0.54, "Vzz_axis": "along c"}, "Ir2": {"isomer_shift_mm_per_s": 2.3, "quadrupole_splitting_mm_per_s": -3.23, "Vzz_1e21_V_per_m2": -19.5, "asymmetry": 0.67, "Vzz_axis": "along b"}}, "mean_isomer_shift_mm_per_s": 2.25}, "ground_state": {"method": "r²SCAN", "program": "dft", "energy_above_hull_meV_per_atom": 44, "magnetic_order": "none"}, "notes_on_the_results": {"notes": ["The parameters are for atoms at rest. Velocities are for the γ ray of 73 keV. The splitting has the sign of eQVzz, for the ground level's tabulated quadrupole moment Q of +751 mb (Stone, IAEA, INDC(NDS)-0833, 2021). A site's number counts its element's sites in the structure's order.", "By Löwdin's projections in the DFT code, Ir1's d orbitals hold 8.12 electrons, and dxy + dx²−y² − (dxz + dyz)/2 − dz² is −0.04, with z along the axis of Vzz; Ir2's d orbitals hold 8.15 electrons, and dxy + dx²−y² − (dxz + dyz)/2 − dz² is +0.01, with z along the axis of Vzz. These counts move charge from anions to cations, so they compare only between sites with like neighbours, and to about 0.03 electron. A positive imbalance makes Vzz more positive, but uneven p orbitals, which aren't counted, often outweigh it.", "The isomer shift is against Ir metal, from the density at the nucleus by a straight line that is fitted to the measured shifts of 7 sites. So few sites make the known error itself unsure, and five of them are complex ions, which we calculated in salts of our own choice."]}, "run_times": {"this_property": ["r²SCAN single point with electric field gradients (18 atoms, 500 k-points): 5.4 min on 4 vCPUs (Intel Xeon).", "r²SCAN single point with electric field gradients on a coarser k-mesh as a check (18 atoms, 192 k-points): 2.5 min on 4 vCPUs (Intel Xeon).", "r²SCAN single point (18 atoms, 192 k-points): 31 s on 16 vCPUs (Intel Xeon).", "Together these used 40 vCPU-minutes."]}}